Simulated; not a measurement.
{"formula": "TmCuAl", "space_group": "P-62m", "property": "phonon-limited electrical resistivity", "method": {"name": "Harmonic phonons and their coupling to the electrons by linear response in r²SCAN, without spin–orbit coupling, and then the Boltzmann equation, whose result our own script scales to the converged plasma energy", "program": "our DFT code", "known_error": "In our tests it gave 0.35 to 1.6 times the measured resistivities of 37 compounds, and typically 0.85 times, but no crystal in those tests has 4f moments."}, "notes": ["The mesh of phonons stands for a supercell 12 Å wide. The electrons' smearing of 0.4 eV, with which the phonons were calculated, can hide a weak charge-density wave. For the sums over the Fermi surface, the phonons and their coupling were interpolated onto a much denser mesh.", "The resistivity that is given without an axis is the inverse of the conductivity's mean over directions, the mean free path is a mean too, and the plasma energy a root mean square.", "The 4f moments of Tm, which would scatter the carriers too, are left out.", "In our tests on 20 superconductors, λ in r²SCAN was typically 1.5 times the value inferred from experiment.", "The remaining notes are on the crystal's structure and ground state.", "Tm is calculated as trivalent, with its 4f electrons held in the core, so their moment and levels are left out. Its PAW file is pslibrary's, regenerated with an added f projector that was set by agreement with VASP."], "caution": "Some of these results are doubtful; see the notes after them.", "values": {"resistivity_300K_microohm_cm": 27, "resistivity_by_axis_300K_microohm_cm": {"a": 31, "c": 21}, "resistivity_rise_300K_percent_per_K": 0.36, "resistivity_77K_microohm_cm": 4.5, "resistivity_of_8nm_wire_along_best_of_three_axes_300K_microohm_cm": 29, "current_weighted_mean_free_path_300K_nm": 5.7, "drude_lifetime_300K_fs": 10, "electronic_thermal_conductivity_by_wiedemann_franz_300K_W_per_m_K": 27, "plasma_energy_eV": 4.3, "plasma_energy_by_axis_eV": {"a": 4.0, "c": 4.8}, "root_mean_square_fermi_speed_1e6_m_per_s": 0.47, "states_of_both_spins_at_fermi_level_per_eV_per_atom": 0.57, "electron_phonon_coupling_lambda": 0.39, "transport_electron_phonon_coupling": 0.42, "phonon_energy_below_which_half_of_the_transport_coupling_lies_meV": 12, "phonon_energy_below_which_half_of_the_resistivity_at_77K_lies_meV": 11}, "structure": {"cell": {"a": 6.922, "c": 3.945}, "sites": [["Tm", "3f", 0.4148, 0, 0], ["Cu", "1a", 0, 0, 0], ["Cu", "2d", "1/3", "2/3", 0.5], ["Al", "3g", 0.7639, 0, 0.5]], "relaxed_in": "r²SCAN", "starting_structure": "a calculated one from the Materials Project"}, "ground_state": {"method": "r²SCAN", "program": "our DFT code", "energy_above_hull_meV_per_atom": 0, "magnetic_order_without_4f_moments": "none"}, "notes_on_the_results": {"notes": ["In μΩ cm, the resistivity is 1207 times the transport coupling, λ_tr, over the square of the plasma energy in eV, times 0.96 for how fully 300 K excites the phonons, and times 1.00 for the rest: the current favours the states that scatter least, and the bands change within kT of the Fermi level. The rise with temperature and the value at 77 K are by Ziman's formula, which at 77 K lay 10 to 80% above the full Boltzmann equation in our tests.", "The wire is a square one along c, the best of three directions at right angles, whose walls scatter every electron diffusely. Wires in other directions may differ: in our two tests on cubic metals, they gave up to 7% more in NiAl, and about twice as much in ReO₃.", "The mean free path isn't scaled to the converged plasma energy, and its convergence with the mesh for the Fermi surface wasn't checked. With an eighth of the points on the mesh for the Fermi surface, the resistivity comes out within 1%, and the wire's differs by under 1%. The full mesh's density of states is within 3% of the converged one. The phonons' own mesh wasn't refined. At q = (0, 0, 0.5) and q = (0.5, 0, 0.5) in the reciprocal axes of the cell that is given, where a distortion would double the primitive cell, the phonons are merely interpolated, so an instability there could be missed.", "The remaining notes are on the crystal's structure and ground state.", "Learned potentials relaxed some other structures of this formula and put them higher, and DFT didn't calculate them, so one may still be lower."]}, "run_times": {"this_property": ["Our DFT code, r²SCAN single point, 2 runs (9 atoms): 8 s (96 k-points) and 16 s (637 k-points) on 4 vCPUs (AMD EPYC).", "Our DFT code, r²SCAN relaxation (9 atoms, 360 k-points, 4 steps): 13 s on 16 vCPUs (AMD EPYC).", "Our DFT code, r²SCAN DFPT electron–phonon coupling with its ground state, Boltzmann resistivity and Eliashberg equations (9 atoms, 324 k-points, 12-point q-mesh, 6,144-point fine k- and q-mesh): 10 min on 60 vCPUs (Intel Xeon).", "Together these used 10 vCPU-hours."]}}